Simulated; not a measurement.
{"formula": "C6H10INO2", "space_group": "P-1", "property": "relaxed structure and formation energy", "method": {"name": "r²SCAN+rVV10", "program": "dft", "known_error": "On molecular and organic crystals with hydrogen in our tests, none with a Hubbard U, it put 14 formation energies 0.1 eV per atom below their measured enthalpies, and made volumes 5% too small, on average. Its competing phases and elements may have used any of our builds. Put on one zero, their energies agreed within 0.13 meV per atom in nine of ten, but about one magnetic run in fifty ended in another state."}, "notes": ["The values with spin–orbit coupling rest on a further run, with no atom moved. All the others leave it out.", "The hull is built from a list of measured and predicted phases of these elements, in the same method. Most of those were relaxed by a learned potential and then loosely by DFT, which in a few left the potential's cell as it was.", "The formation energy leaves out zero-point energy, which matters with so much hydrogen, and in our tests those of compounds rich in N–H bonds lay 0.06 to 0.19 eV per atom below their measured enthalpies.", "The cohesive energy is relative to free atoms, and not to free molecules.", "An organic compound can lie far above the hull and still keep, since its bonds change only over high barriers.", "The groups are judged by their atoms' distances, and leave out bonds to metals.", "A label such as C1 counts that element's sites, in the structure's order.", "The formation energy is relative to graphite, H₂ molecules, O₂ molecules, N₂ molecules and solid I₂.", "Our list of phases has no other structure of this formula, so none was compared.", "In a crystal of molecules, the gap in r²SCAN+rVV10 was typically 35 to 45% narrower than by G₀W₀ in our tests.", "With spin–orbit coupling a gap in r²SCAN+rVV10 is usually too narrow, so it needn't be nearer the real one than the gap without."], "values": {"formation_energy_eV_per_atom": -0.318, "energy_above_hull_meV_per_atom": 184, "cohesive_energy_eV_per_atom": 4.4, "band_gap_eV": 3.96, "gap_is_direct": false, "least_direct_gap_eV": 3.97, "density_g_per_cm3": 2.16, "volume_Å3_per_atom": 9.79, "magnetic_order": "none", "formation_energy_with_spin_orbit_eV_per_atom": -0.317, "band_gap_with_spin_orbit_eV": 3.85, "least_direct_gap_with_spin_orbit_eV": 3.86, "covalent_groups_of_non_metals_per_formula_unit": {"C6H10INO2": 1}, "dimensions_of_bonding": 0, "is_polar": false, "nearest_neighbours_Å": {"H–N": 1.02, "C–H": 1.09, "C–O": 1.22, "C–N": 1.34, "C–I": 2.2}, "neighbours": {"C1": "1 N at 1.46 Å and 3 C (1 at 1.52, 1 at 1.53 and 1 at 1.56 Å)", "C2": "1 H at 1.09 Å, 2 C at 1.51 and 1.53 Å (C–C–C 114°) and 1 I at 2.20 Å", "C3 and C6": "3 H at 1.09 to 1.10 Å and 1 C at 1.51 to 1.52 Å", "C4": "2 O at 1.22 and 1.35 Å and 1 N at 1.34 Å", "C5": "2 H at 1.09 Å (111° apart), 1 O at 1.44 Å and 1 C at 1.56 Å (O–C–C 106°)", "H1, H2, H3, H4, H5, H6, H7, H8 and H10": "1 C at 1.09 to 1.10 Å", "H9": "1 N at 1.02 Å, facing 1 O at 1.87 Å (N–H···O 168°)", "O1": "2 C at 1.35 and 1.44 Å (109° apart)", "O2": "1 C at 1.22 Å", "N": "1 H at 1.02 Å and 2 C at 1.34 and 1.46 Å (C–N–C 113°)", "I": "1 C at 2.20 Å"}, "lowest_mixture_of_other_formulas": [{"formula": "H2O", "space_group": "R-3", "share_of_atoms": 0.3, "formation_energy_eV_per_atom": -1.067, "structure_is_from": "the Materials Project"}, {"formula": "NH4I", "space_group": "P4/nmm", "share_of_atoms": 0.3, "formation_energy_eV_per_atom": -0.499, "structure_is_from": "the Materials Project"}, {"formula": "C", "share_of_atoms": 0.275}, {"formula": "CH4", "space_group": "I-43m", "share_of_atoms": 0.125, "formation_energy_eV_per_atom": -0.258, "structure_is_from": "the Materials Project"}], "energy_above_that_mixture_meV_per_atom": 184}, "measured": ["Measured at 293 K: a = 6.165 Å, b = 6.762 Å, c = 11.761 Å, α = 102.81°, β = 90.09° and γ = 117.05° (Mague et al., Acta Crystallographica C, 1997; COD 2006498). The relaxed volume is 7.3% smaller. In the measured cell, the relaxed fractional coordinates put every atom but H within 0.16 Å of its measured place, and every H within 0.33 Å. A measured place of H is often rough, above all where it was found with X-rays, which hardly see H and put it too near the atom that it is bonded to.", "Measured: volume 10.57 Å³/atom (293 K, diffraction)."], "structure": {"cell": {"a": 5.821, "b": 6.458, "c": 11.766, "alpha": 101.34, "beta": 91.92, "gamma": 114.35}, "sites": [["C", "2i", 0.0135, 0.1669, 0.2937], ["C", "2i", 0.0376, 0.7088, 0.7957], ["C", "2i", 0.0785, 0.9659, 0.2403], ["C", "2i", 0.1268, 0.3164, 0.4951], ["C", "2i", 0.2223, 0.9159, 0.6388], ["C", "2i", 0.2412, 0.8681, 0.8958], ["H", "2i", 0.0775, 0.5656, 0.7499], ["H", "2i", 0.0781, 0.1702, 0.8228], ["H", "2i", 0.1154, 0.8879, 0.3089], ["H", "2i", 0.1872, 0.9937, 0.9506], ["H", "2i", 0.2464, 0.0282, 0.1954], ["H", "2i", 0.2847, 0.7678, 0.9505], ["H", "2i", 0.3223, 0.1055, 0.6567], ["H", "2i", 0.352, 0.8392, 0.6554], ["H", "2i", 0.3947, 0.4172, 0.3841], ["H", "2i", 0.4153, 0.9678, 0.8613], ["O", "2i", 0.123, 0.8304, 0.5164], ["O", "2i", 0.2505, 0.4165, 0.5917], ["N", "2i", 0.205, 0.3314, 0.3899], ["I", "2i", 0.3118, 0.4776, 0.1305]], "relaxed_in": "r²SCAN+rVV10", "before_relaxation": {"source": "a measured one from the Crystallography Open Database", "space_group": "P-1", "cell": {"a": 6.165, "b": 6.762, "c": 11.761, "alpha": 102.81, "beta": 90.09, "gamma": 117.05}, "sites": [["C", "2i", 0.0157, 0.172, 0.2949], ["C", "2i", 0.0283, 0.7013, 0.7882], ["C", "2i", 0.0642, 0.9753, 0.2341], ["C", "2i", 0.1372, 0.3221, 0.4977], ["C", "2i", 0.2053, 0.9084, 0.6326], ["C", "2i", 0.2355, 0.8488, 0.8859], ["H", "2i", 0.0438, 0.5767, 0.7451], ["H", "2i", 0.0739, 0.1358, 0.8203], ["H", "2i", 0.0921, 0.9066, 0.291], ["H", "2i", 0.1938, 0.9508, 0.9389], ["H", "2i", 0.2047, 0.0321, 0.1937], ["H", "2i", 0.263, 0.754, 0.9264], ["H", "2i", 0.2924, 0.0711, 0.6514], ["H", "2i", 0.3126, 0.8497, 0.6488], ["H", "2i", 0.3677, 0.416, 0.3827], ["H", "2i", 0.3802, 0.9345, 0.8537], ["O", "2i", 0.1066, 0.8205, 0.5115], ["O", "2i", 0.2605, 0.4213, 0.5918], ["N", "2i", 0.2084, 0.33, 0.3902], ["I", "2i", 0.3028, 0.4771, 0.1325]]}}, "notes_on_the_results": {"notes": ["DFT reaches this structure both by itself and after a learned potential has taken the relaxation's first steps. No distortion of lower symmetry was looked for, except any that an order of spins or orbitals brings, so the crystal may be unstable against one.", "Its volume ends 7% smaller than in the measured structure from which it began. The calculation leaves out thermal and zero-point expansion.", "The strongest bonds, judged by their lengths, form separate C₆H₁₀O₂NI groups, and the shortest contact between those is H–O at 1.87 Å. Between atoms other than H it is O–N at 2.88 Å.", "The relaxed crystal is itself among the listed phases, and the Materials Project or the COD lists a sample in its space group.", "No moments survive from a start with parallel spins.", "The band gap is indirect, from a point near k = (0.42, −0.53, 0.55) to the zone-boundary point k = (0.5, −0.5, 0). At their nearest, the two edges' k-points lie 0.29 Å⁻¹ apart. The least direct gap lies at the zone-boundary point k = (0.5, −0.5, 0.5). Here k is in the reciprocal axes of the conventional cell."]}, "run_times": {"relaxation_and_ground_state": ["The learned potential PET-MAD, first guess at the structure, which DFT may not use (40 atoms): 34 s on 4 vCPUs (AMD EPYC).", "r²SCAN+rVV10 single point, 3 runs (40 atoms): from 6 s (18 k-points) to 10 s (24 k-points, spin-polarised) on 16 vCPUs (AMD EPYC), summing to 24 s.", "r²SCAN+rVV10 relaxation, 5 runs (40 atoms): from 7 s (18 k-points, 2 steps) to 26 s (24 k-points, 14 steps) on 16 vCPUs (AMD EPYC), summing to 78 s.", "r²SCAN+rVV10 single point with band energies, 2 runs (40 atoms, 24 k-points): 13 s (bands at 45 k-points) and 16 s (bands at 108 k-points) on 16 vCPUs (AMD EPYC).", "r²SCAN+rVV10+SOC single point with band energies, 2 runs (40 atoms, 18 k-points): 15 s (bands at 15 k-points) and 26 s (with a search for the band edges over many further k-points) on 16 vCPUs (AMD EPYC).", "Together these used 48 vCPU-minutes."]}}